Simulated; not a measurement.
{"formula": "Ca4NpN4", "space_group": "C2/m", "property": "magnetic ground state among collinear orders", "method": {"name": "r²SCAN", "program": "dft", "known_error": "On compounds of Ce, Yb and the actinides in our tests, it told rightly whether a magnet has a net moment or is an antiferromagnet in 29 of 41, and gave moments to 30 of 43 that have no magnetic order."}, "notes": ["The moments are spins alone, and a site's is that within a sphere whose radius is about 0.4 of its atom's shortest bond.", "A label such as N1 counts that element's sites, in the structure's order.", "The values with spin–orbit coupling rest on a further run, with no atom moved and the spins started along c. All the others leave it out. A small change in an actinide's spin doesn't show that the coupling matters little.", "A partly filled 5f shell has several states in r²SCAN, and a calculation can end in one that is up to 0.1 eV per atom above the lowest, with another gap and another ranking of the magnetic orders.", "The moments on neptunium are the spins alone, without the orbital moment, which opposes the spin and is usually as large or larger. The real moments on neptunium, and their order, may be quite different, or they may vanish.", "The fillings of the 5f orbitals in these states weren't compared, so some of the difference between them may not be a coupling of the spins.", "r²SCAN puts the filled 5f levels of neptunium too high and the empty ones too low, so the real gap may be much wider than r²SCAN's."], "caution": "Some of these results are doubtful; see the notes after them.", "values": {"magnetic_order": "antiferromagnetic", "kind_of_order_is_decided_in_this_method": true, "net_moment_μB_per_formula_unit": 0.0, "site_moments_μB": {"Np": [1.63, -1.63], "N1": [0.1, -0.1], "N2": [0.11, -0.11, 0.0]}, "with_spin_orbit": {"sizes_of_spin_moments_μB": {"Np": 1.47}}, "without_it_on_the_same_k_points": {"sizes_of_spin_moments_μB": {"Np": 1.63}}, "list_of_orders": [{"order": "the ground state's order (spins opposed in half of the Np–Np pairs at 3.52 Å, 1/4 at 6.12 Å and 1/4 at 7.71 Å)", "energy_meV_per_magnetic_atom": -32}, {"order": "spins opposed in half of the Np–Np pairs at 3.52 Å, 1/4 at 6.12 Å and 3/4 at 7.71 Å", "energy_meV_per_magnetic_atom": -24}, {"order": "spins opposed in half of the Np–Np pairs at 3.52 Å, 3/4 at 6.12 Å and 1/4 at 7.71 Å", "energy_meV_per_magnetic_atom": -21}, {"order": "spins opposed in half of the Np–Np pairs at 3.52 Å, 3/4 at 6.12 Å and 3/4 at 7.71 Å", "energy_meV_per_magnetic_atom": -9.3}, {"order": "parallel spins", "energy_meV_per_magnetic_atom": 0}, {"order": "spins opposed in all of the Np–Np pairs at 3.52 Å, half at 6.12 Å and half at 7.71 Å", "energy_meV_per_magnetic_atom": 172}]}, "structure": {"cell": {"a": 11.698, "b": 3.53, "c": 8.628, "beta": 121.26}, "sites": [["Ca", "4i", 0.2021, 0, 0.8082], ["Ca", "4i", 0.3899, 0, 0.61], ["Np", "2a", 0, 0, 0], ["N", "4i", 0.1796, 0, 0.2666], ["N", "4i", 0.4158, 0, 0.0865]], "relaxed_in": "r²SCAN", "starting_structure": "a calculated one from the Alexandria database"}, "ground_state": {"method": "r²SCAN", "program": "dft", "energy_above_hull_meV_per_atom": 24}, "notes_on_the_results": {"notes": ["By their coarse meshes of k-points, the list's energies can be several meV off.", "Spins are opposed in half of the Np–Np pairs at 3.53 Å. The spins form (1 1 −1) layers 3.3 Å apart, two up and two down.", "This is the lowest state found from ten collinear starts. The list's distances and energies, per Np, are from rougher runs with fewer k-points, on the structure relaxed from parallel spins. With the two compared states relaxed and with the full k-points, this state lies 37 meV per Np below parallel spins. The list leaves out further states, from −1.2 up. In the list, the states at 0 and +172 are metals.", "The ground state's band edges weren't searched for again with spin–orbit coupling, so its gap with that may be too wide."]}}